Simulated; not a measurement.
{"step": "SiH2Cl2* → SiH2Cl* + Cl*", "face": "NiSi₂(111)", "about": "Part of a network of reactions for the thermal atomic layer deposition of NiSi2 on itself. The slab was cut from the crystal at rev-vdW-DF2's lattice (a = 5.437 Å), and is 10.9 Å thick, with its lowest 50% of atoms held and Si outermost. In rev-vdW-DF2 it had the lowest surface energy of 18 endings of 9 low-index faces that aren't polar, each in its smallest cell, at chemical potentials midway between those of the film's equilibria with its two neighbouring solids. In rev-vdW-DF2's tests of this slab with Cl, CO and an adatom, a finer k-mesh than the energies' moved an energy of adsorption by up to 0.02 eV (2.5%), a wider cell (where the site was the same) by 0.009 eV (1.1%), and more held layers by 0.01 eV (1.2%), where the percentages are of those energies' mean size.", "method": "Plane-wave PAW DFT in our DFT code. rev-vdW-DF2 made the structures and vibrations, from starts that learned potentials proposed, and r²SCAN+rVV10, optB88-vdW and RPBE are single points on those structures. optB88-vdW is close kin to rev-vdW-DF2, so their agreement shows little, and RPBE has no dispersion, so it binds large fragments too weakly. A star marks what is adsorbed. Each fragment is alone in its cell on a clean face, where a film that grows is crowded and rough. Energies are electronic, with no zero-point energy unless they say so. The slab is Ni36Si72, with its lowest 54 atoms held, in a cell of 1.15 nm² by 30 Å, with a dipole correction. Its k-mesh is 2×2 shifted for structures and 3×3 shifted for energies, which are extrapolated from a Gaussian smearing of 0.2 eV. Each energy had a search for lower electronic states. rev-vdW-DF2's also tested for a magnet, and the other methods have spin only where it found one. Wavenumbers are with the slab held still, so by the reduced mass the stretch of a bond to one of its atoms is too low, by up to about half where that atom is much the lighter. Reactants and products are each at their lowest found, and apart, from runs that aren't among those timed here. For a metal complex that any cycle doses, a whole silane, H2, O2, O3 and N2O, that is only among the forms in which it lands from the gas. Free molecules and solids were relaxed in rev-vdW-DF2 too, in cells and meshes of their own, and each method has one cutoff for them and the slab. Atoms count as bonded within 1.22 times the sum of their covalent radii plus 0.1 Å, and hollows of different stacking aren't told apart.", "search": "The learned potential PET-MAD began 18 scans and 40 guesses with the bonds half made, and refined the lowest, which it also tried at 24 other places. Another learned potential climbed from 32 copies of the lowest tops. DFT tried 3 of the lowest paths, and a lower one may exist. Moves between sites and conformers are taken to be faster than the step. One calculator jumped between all these structures, which is the likely cause of any warning on its trajectory's energy.", "known_errors": ["Against 15 barriers of small molecules on Ru, Rh, Ir and NiAl, derived from measurements (three are those of functionals that match molecular beams, one of them RPBE), the mean absolute error was 0.41 eV (46% of the mean size) in rev-vdW-DF2, 0.50 (55%) in r²SCAN+rVV10, 0.35 (39%) in optB88-vdW and 0.16 (18%) in RPBE. On average rev-vdW-DF2 put the 7 from the gas 0.56 eV (77%) too low, the 5 splittings on the surface 0.29 eV (31%) too low and the 3 recombinations 0.28 eV (22%) too high. In rev-vdW-DF2, 29 differences between them of over 0.2 eV (0.87 on average) were 58% off, and 86% had the right sign. So rev-vdW-DF2 missed our pass mark (0.2 eV and 25%, with differences under 50% off and 85% right in sign). RPBE met it. Trends between faces are barely tested. No measured case had a halogen, a precursor or a large ligand, or was on Mo or a silicide.", "A random 162 steps were searched again on PET-MAD alone, about three times as hard and from another seed. In rev-vdW-DF2 its top was over 0.1 eV lower (about 14% of a typical barrier) in 24, and that much higher in 11. Only 10 of the lower ones were converged saddles that lead to the products, and those were at most 0.5 eV lower.", "As a test of the program alone, VASP made r²SCAN+rVV10 single points on the same structures for 1099 steps of smaller fragments without spin. Its barriers differed from our DFT code's by a mean 0.004 eV (0.6% of their mean size), and by at most 0.03."], "outcome": "The top is a saddle that was converged on DFT's forces, with a negative curvature along its mode. DFT relaxations from its two sides gave the structures before and after it. Those could stop at 0.05 eV/Å, so either may be a shelf and no true minimum.", "top_above_the_reactants_eV": {"rev-vdW-DF2": 0.58, "r²SCAN+rVV10": 0.68, "optB88-vdW": 0.6, "RPBE": 0.85, "range": "0.27 eV, 40% of their mean size (0.10 eV without RPBE)"}, "top_above_the_free_molecule_eV": {"rev-vdW-DF2": 0.22, "r²SCAN+rVV10": 0.31, "optB88-vdW": 0.15, "RPBE": 1.04, "range": "0.89 eV, 207% of their mean size (0.16 eV without RPBE)", "signs": "agree"}, "reaction_energy_eV": {"rev-vdW-DF2": -0.87, "r²SCAN+rVV10": -1.01, "optB88-vdW": -0.86, "RPBE": -0.74, "range": "0.27 eV, 31% of their mean size (0.15 eV without RPBE)", "signs": "agree"}, "rates": {"about": "By transition-state theory, at kT/h over the highest in free energy of the top and the two sides, with no tunnelling, diffusion or count of equivalent paths. Where two fragments meet, a constant is per site, and is to be multiplied by both coverages. The adsorbate's atoms vibrate harmonically on a rigid slab, with imaginary modes and those under 50 cm⁻¹ raised to that, which understates the entropy of what is loosely bound.", "°C": [200, 300, 400], "forward": {"rev-vdW-DF2_zero_point_change_to_the_top_eV": -0.04, "rev-vdW-DF2_prefactor_over_the_top_at_300_°C_per_s": "9.4e+11", "log10_rate_constant_per_s": {"rev-vdW-DF2": [6.2, 7.2, 8.0], "r²SCAN+rVV10": [5.2, 6.4, 7.2], "optB88-vdW": [6.0, 7.1, 7.8], "RPBE": [3.4, 4.9, 6.0], "range": [2.8, 2.3, 2.0], "range_without_RPBE": [1.0, 0.8, 0.8]}}, "backward": {"rev-vdW-DF2_zero_point_change_to_the_top_eV": -0.01, "rev-vdW-DF2_prefactor_over_the_top_at_300_°C_per_s": "2.7e+12", "log10_rate_constant_per_s": {"rev-vdW-DF2": [-2.8, -0.2, 1.7], "r²SCAN+rVV10": [-5.4, -2.3, -0.1], "optB88-vdW": [-2.9, -0.2, 1.7], "RPBE": [-4.3, -1.4, 0.7], "range": [2.6, 2.1, 1.8], "range_without_RPBE": [2.6, 2.1, 1.8]}}, "from_the_gas": {"about": "Of an ideal gas that is trapped at every collision, and then either leaves or takes this step, on 15 sites a nm².", "collisions_per_site_and_s_at_10_Pa": [8000.0, 7300.0, 6700.0], "log10_chance_per_collision": {"rev-vdW-DF2": [-6.3, -5.7, -5.3], "r²SCAN+rVV10": [-7.2, -6.4, -5.9], "optB88-vdW": [-5.5, -5.1, -4.7], "RPBE": [-14.9, -12.8, -11.3], "range": [9.4, 7.7, 6.6], "range_without_RPBE": [1.7, 1.3, 1.2]}}}, "in_rev-vdW-DF2": {"apart": {"SiH2Cl2*": "no bond to the slab", "Cl*": "Cl to 1 Si", "SiH2Cl*": "Si to 1 Si"}, "along_the_path": {"before": {"eV_against_the_top_on_the_structures_mesh": -0.6, "parting_Cl1–Si2_Å": 2.06, "bonded": "no bond to the slab"}, "top": {"eV_against_the_top_on_the_structures_mesh": 0.0, "parting_Cl1–Si2_Å": 2.25, "bonded": "Si to 1 Si"}, "after": {"eV_against_the_top_on_the_structures_mesh": -1.42, "parting_Cl1–Si2_Å": 3.9, "bonded": "Cl to 1 Si; Si to 1 Si"}}, "at_the_top": {"bonds_to_the_slab_Å": {"Si2–Si(s)": [2.53]}, "own_bonds_Å": {"Cl1–Si2": 2.25, "Si2–H3": 1.51, "Si2–H4": 1.49, "Si2–Cl5": 2.17}, "bader_charge_e": -0.33, "bader_charges_e": {"Cl1": -0.69, "Si2": 2.32, "H3": -0.62, "H4": -0.61, "Cl5": -0.73}, "work_function_eV": {"clean": 4.74, "with_it": 5.34}, "largest_move_of_a_slab_atom_Å": 0.09, "wavenumbers_cm-1": "136i 30 36 49 102 118 184 290 375 503 604 898 928 1998 2121", "structure_Å": "Cl1 0.00 0.00 2.44; Si2 -1.73 1.43 2.58; H3 -3.04 0.76 2.24; H4 -1.62 1.30 4.06; Cl5 -1.84 3.60 2.70; Si(s) -1.48 1.75 0.07"}}, "notes": ["SiH2Cl2* is taken as it lands from the gas, with no full bond from its Si to the slab. A form with one may be much lower, and may be the one in which it lands on another face.", "In RPBE the reactant lies above the free molecule at this structure, so that method's rates here mean little."], "run_times": ["a search for a fragment's poses with the learned potential PET-MAD (113 atoms): 754 s on 16 vCPUs (AMD EPYC).", "a search for a step's saddles with the learned potential PET-MAD (113 atoms): 2,243 s on 16 vCPUs (AMD EPYC).", "rev-vdW-DF2 search for a saddle and its ends in our DFT code, with the learned potential PET-MAD choosing the steps, 2 runs (113 atoms): 576 to 1,964 s each on 16 vCPUs (AMD EPYC).", "rev-vdW-DF2 relaxation of a slab in our DFT code (108 atoms): 33 s on 16 vCPUs (AMD EPYC).", "rev-vdW-DF2 single point on a slab in our DFT code, with a search for lower electronic states, 3 runs (108 to 113 atoms): 26 to 474 s each on 16 vCPUs (AMD EPYC).", "r²SCAN+rVV10 single point on a slab in our DFT code, with a search for lower electronic states, 2 runs (108 to 113 atoms): 154 to 295 s each on 16 vCPUs (AMD EPYC).", "optB88-vdW single point on a slab in our DFT code, with a search for lower electronic states, 2 runs (108 to 113 atoms): 47 to 73 s each on 16 vCPUs (AMD EPYC).", "RPBE single point on a slab in our DFT code, with a search for lower electronic states, 2 runs (108 to 113 atoms): 34 to 63 s each on 16 vCPUs (AMD EPYC).", "searches for saddles and their ends with a learned potential, and not DFT (113 atoms): 24 s on one shared H100.", "rev-vdW-DF2 force constants of an adsorbate by finite differences in our DFT code (113 atoms): 461 s on 16 vCPUs (AMD EPYC)."]}